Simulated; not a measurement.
{"formula": "Sr2Ir(OH)8", "space_group": "P2_1/c", "property": "magnetic ground state among collinear orders", "method": {"name": "r²SCAN", "program": "The DFT code, and the DFT code for spin–orbit coupling, in r²SCAN's locally collinear form", "known_error": "On insulators without a U in our tests, it told rightly whether a magnet has a net moment or is an antiferromagnet in 124 of 135, missed measured ordered moments by 0.4 μB on average, and gave an order to 9 of 22 that really have none. Its competing phases and elements may have used one too. Put on one zero, their energies agreed within 0.13 meV per atom in nine of ten, but about one magnetic run in fifty ended in another state."}, "notes": ["The moments are spins alone, and a site's is that within a sphere whose radius is about 0.4 of its atom's shortest bond. That holds only a third to three quarters of a 4d or 5d ion's spin.", "A label such as O2 counts that element's sites, in the structure's order.", "The values with spin–orbit coupling rest on a further run, with no atom moved and the spins started along c. All the others leave it out.", "The magnetic orders were compared without spin–orbit coupling, which is strong on Ir, and can change which is lowest."], "caution": "Some of these results are doubtful; see the notes after them.", "structure": {"cell": {"a": 5.966, "b": 11.012, "c": 5.955, "beta": 112.73}, "sites": [["Sr", "4e", 0.2768, 0.1263, 0.6065], ["Ir", "2a", 0, 0, 0], ["O", "4e", 0.0224, 0.1695, 0.8758], ["O", "4e", 0.1144, 0.5629, 0.2495], ["O", "4e", 0.3485, 0.0272, 0.2324], ["O", "4e", 0.4388, 0.7299, 0.4715], ["H", "4e", 0.1393, 0.695, 0.734], ["H", "4e", 0.2395, 0.6259, 0.3346], ["H", "4e", 0.3611, 0.7406, 0.0761], ["H", "4e", 0.411, 0.0912, 0.1607]], "relaxed_in": "r²SCAN", "starting_structure": "a measured one from the Crystallography Open Database"}, "values": {"magnetic_order": "ferromagnetic", "kind_of_order_is_decided_in_this_method": false, "net_moment_μB_per_formula_unit": 1.0, "magnetisation_T": 0.065, "site_moments_μB": {"Ir": 0.5, "O2": 0.03}, "with_spin_orbit": {"sizes_of_spin_moments_μB": {"Ir": 0.36}, "net_spin_moment_μB_per_formula_unit": 0.44}, "without_it_on_the_same_k_points": {"sizes_of_spin_moments_μB": {"Ir": 0.51}, "net_spin_moment_μB_per_formula_unit": 1.0}, "list_of_orders": [{"order": "spins opposed in half of the Ir–Ir pairs at 5.96 Å and none at 6.26 Å", "energy_meV_per_magnetic_atom": -0.6}, {"order": "spins opposed in all of the Ir–Ir pairs at 5.96 Å and half at 6.26 Å", "energy_meV_per_magnetic_atom": -0.5}, {"order": "spins opposed in half of the Ir–Ir pairs at 5.96 Å and half at 6.26 Å", "energy_meV_per_magnetic_atom": -0.4}, {"order": "spins opposed in half of the Ir–Ir pairs at 5.96 Å and all at 6.26 Å", "energy_meV_per_magnetic_atom": -0.3}, {"order": "parallel spins", "energy_meV_per_magnetic_atom": 0}]}, "ground_state": {"method": "r²SCAN", "program": "The DFT code, and the DFT code for spin–orbit coupling, in r²SCAN's locally collinear form", "energy_above_hull_meV_per_atom": 0}, "notes_on_the_results": {"notes": ["By their coarse meshes of k-points, the list's energies can be several meV off.", "The lowest orders that were compared lie within 1 meV per magnetic atom of each other, so in this method the crystal would order only below about 10 K, if at all, unless other pairs of spins couple more strongly.", "The magnetic order is undecided, since the lowest states are too close to rank with confidence. One of them has opposed spins and no net moment, and the values are for another.", "No state is clearly lower than this one, of those found from nine collinear starts. The list's distances and energies, per Ir, are from rougher runs with fewer k-points, on the structure relaxed from parallel spins. With the full k-points, and relaxed only where that promised a gain, the best other state lies 0.6 meV per Ir lower. That is so slight that parallel spins are shown by convention. The gap depends on the order: in r²SCAN and on the same k-points, another state, with opposed spins and no net moment, has a gap that is 0.06 eV wider. The list leaves out further states, from +0.2 up.", "Without a U, the gap in r²SCAN of a compound with moments on an open d shell can be several times too narrow.", "The two runs' gaps are 0.81 eV with the coupling and 0.77 eV without it, and the gap that is given adds that change to the ground state's own. With the coupling, single spins ended up to 86° from their starting order and axis, so its changes include that.", "With spin–orbit coupling, Ir's spin density can point many ways within each atom, and r²SCAN has no unique form for that. The run with it takes the locally collinear form, which follows the spin's direction at each point. The gap and Ir's spin can depend strongly on that choice, and on the code. The projected form, which is the DFT code's default and takes only the spin along one axis, tends to give narrower gaps, and the multicollinear form wider ones. None is known to be the most accurate.", "The integral of the spin density's size, whatever its direction, is 1.09 μB per formula unit with the coupling and 1.09 without it."]}}